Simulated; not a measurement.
{"formula": "Gd3AlCrS7", "space_group": "P1", "property": "relaxed structure and formation energy", "method": {"name": "r²SCAN", "program": "dft", "known_error": "On compounds other than oxides and halides in our tests, it missed measured formation enthalpies by 0.06 eV per atom and volumes by 1.6% on average. Its competing phases and elements may have used any of our builds. Put on one zero, their energies agreed within 0.13 meV per atom in nine of ten, but about one magnetic run in fifty ended in another state."}, "notes": ["A learned potential took the relaxation's first steps, and DFT finished it. No distortion of lower symmetry was looked for, except any that an order of spins or orbitals brings, so the crystal may be unstable against one.", "The hull is built from a list of measured and predicted phases of these elements, in the same method. Most of those were relaxed by a learned potential and then loosely by DFT, which in a few left the potential's cell as it was.", "In our tests the cohesive energies of 22 transition metals missed by 0.4 eV per atom on average, and a compound carries its elements' errors in proportion.", "A label such as Gd1 counts that element's sites, in the structure's order.", "r²SCAN can choose the wrong magnetic order, or give one to a crystal that really has none.", "r²SCAN puts the magnetic metals Cr, Fe and Co too low in energy beside many of their compounds, so this crystal's energy above the hull may be too high."], "caution": "Some of these results are doubtful; see the notes after them.", "structure": {"cell": {"a": 6.152, "b": 9.715, "c": 9.724, "alpha": 119.65, "beta": 90.39, "gamma": 90.67}, "sites": [["Gd", "1a", 0, 0, 0], ["Gd", "1a", 0.0016, 0.3937, 0.9198], ["Gd", "1a", 0.0043, 0.467, 0.3915], ["Gd", "1a", 0.4991, 0.8487, 0.6201], ["Gd", "1a", 0.5025, 0.7726, 0.1497], ["Gd", "1a", 0.5049, 0.2437, 0.5439], ["Al", "1a", 0.4249, 0.2885, 0.1029], ["Al", "1a", 0.9251, 0.9563, 0.4381], ["Cr", "1a", 0.3257, 0.6232, 0.7759], ["Cr", "1a", 0.8252, 0.6262, 0.774], ["S", "1a", 0.06, 0.7206, 0.012], ["S", "1a", 0.0844, 0.7536, 0.6733], ["S", "1a", 0.102, 0.3841, 0.6348], ["S", "1a", 0.2696, 0.1433, 0.8634], ["S", "1a", 0.2734, 0.1956, 0.2507], ["S", "1a", 0.2749, 0.5281, 0.197], ["S", "1a", 0.2873, 0.9531, 0.4358], ["S", "1a", 0.5611, 0.8621, 0.9115], ["S", "1a", 0.5828, 0.4864, 0.8681], ["S", "1a", 0.602, 0.5213, 0.5353], ["S", "1a", 0.7698, 0.7171, 0.3478], ["S", "1a", 0.7734, 0.0522, 0.2929], ["S", "1a", 0.7751, 0.1006, 0.6777], ["S", "1a", 0.7872, 0.2871, 0.1024]], "relaxed_in": "r²SCAN", "before_relaxation": {"source": "a calculated one from the Open Quantum Materials Database", "space_group": "P6_3", "cell": {"a": 9.712, "c": 6.14}, "sites": [["Gd", "6c", 0.1521, 0.3773, 0], ["Al", "2b", "1/3", "2/3", 0.4216], ["Cr", "2a", 0, 0, 0.3254], ["S", "2b", "1/3", "2/3", 0.786], ["S", "6c", 0.0913, 0.5718, 0.269], ["S", "6c", 0.0994, 0.2366, 0.5795]]}}, "values": {"formation_energy_eV_per_atom": -1.899, "energy_above_hull_meV_per_atom": 4, "cohesive_energy_eV_per_atom": 5.22, "band_gap_eV": 0.51, "gap_is_direct": false, "least_direct_gap_eV": 0.62, "density_g_per_cm3": 5.1, "volume_Å3_per_atom": 21.04, "magnetic_order": "ferrimagnetic", "kind_of_order_is_decided_in_this_method": false, "net_moment_μB_per_formula_unit": 7.0, "dimensions_of_bonding": 3, "is_polar": true, "nearest_neighbours_Å": {"Al–S": 2.23, "Cr–S": 2.43, "Gd–S": 2.77}, "neighbours": {"Gd1 and Gd5": "8 S (7 at 2.77 to 2.99 and 1 at 3.64 to 3.67 Å), 1 Cr at 3.34 to 3.35 Å and 1 Al at 3.56 to 3.57 Å [1 more S at 3.96 to 4.00 Å]", "Gd2 and Gd4": "7 S at 2.78 to 3.04 Å and 1 Cr at 3.39 Å [1 more S at 3.77 to 3.82 Å]", "Gd3 and Gd6": "7 S at 2.77 to 3.04 Å [more S from 3.84 Å]", "Al1 and Al2": "4 S at 2.23 to 2.25 Å [AlS₄ tetrahedron, angles 103 to 116°]", "Cr1 and Cr2": "6 S at 2.43 to 2.69 Å, 2 Cr at 3.07 to 3.08 Å and 3 Gd at 3.34 to 3.44 Å [CrS₆ octahedron, uneven bonds, angles 83 to 97°]", "S1 and S8": "2 Cr at 2.47 to 2.60 Å and 4 Gd (3 at 2.80 to 2.95 and 1 at 3.64 to 3.67 Å)", "S2, S3, S9 and S10": "2 Cr at 2.43 to 2.69 Å and 3 Gd at 2.77 to 2.94 Å", "S4, S5, S6, S7, S11, S12, S13 and S14": "1 Al at 2.23 to 2.25 Å and 3 Gd at 2.77 to 3.04 Å"}, "lowest_mixture_of_other_formulas": [{"formula": "Gd3AlS6", "space_group": "Cmc2_1", "share_of_atoms": 0.705, "formation_energy_eV_per_atom": -2.103, "structure_is_by_analogy": true}, {"formula": "AlCr5S8", "space_group": "F-43m", "share_of_atoms": 0.179, "formation_energy_eV_per_atom": -1.078, "structure_is_from": "OQMD"}, {"formula": "Gd2S3", "space_group": "Pnma", "share_of_atoms": 0.096, "formation_energy_eV_per_atom": -2.356, "structure_is_from": "the Materials Project"}, {"formula": "Cr", "share_of_atoms": 0.019}], "energy_above_that_mixture_meV_per_atom": 4}, "notes_on_the_results": {"notes": ["The crystal's relaxation began in space group P6_3 with 24 atoms in the primitive cell, and didn't keep that symmetry.", "Through its 7 to 8 S, each Gd shares faces with 0 to 2 Gd and 1 to 2 Cr, edges with 3 to 5 Gd, 1 Al and 0 to 1 Cr, and corners with 5 to 7 Gd, 2 Al and 1 to 2 Cr. Through its 4 S, each Al shares edges with 3 Gd, and corners with 6 Gd. Through its 6 S, each Cr shares faces with 4 Gd and 2 Cr, edges with 2 Gd, and corners with 4 Gd.", "The formation energy is relative to ferromagnetic hcp Gd, fcc Al, antiferromagnetic bcc Cr and orthorhombic S₈.", "Another structure of this formula, one from OQMD in space group P6_3, lies 3 meV per atom above the crystal, which counts as a tie, and has nearly the same volume.", "The magnetic order is undecided, since the runs disagree on how the lowest states rank.", "Against the structure on which the magnetic orders were first compared, the lowest one's relaxation strains the crystal by up to 1.2% and shifts atoms by up to 0.14 Å.", "The band gap is indirect, from the zone-boundary point k = (0.5, 0, 0) to Γ. Both edges of the gap belong to the majority spin. The least direct gap within one spin lies at a point near k = (0.47, −0.4, 0.11). Here k is in the reciprocal axes of the conventional cell.", "Without a U, the gap in r²SCAN of a compound with moments on an open d shell can be several times too narrow."]}, "run_times": {"relaxation_and_ground_state": ["The learned potential PET-OMat, first guess at the structure, which DFT may not use (24 atoms): 15 s on 4 vCPUs (AMD EPYC).", "r²SCAN single point (24 atoms, 36 k-points, spin-polarised): 70 s on 4 vCPUs (AMD EPYC).", "r²SCAN single point, 42 runs (spin-polarised): from 21 s (24 atoms, 112 k-points, light settings) to 5.0 min (48 atoms, 144 k-points) on 16 vCPUs, summing to 52 min.", "r²SCAN relaxation, 4 runs (spin-polarised): from 57 s (24 atoms, 96 k-points, 6 steps) to 4.1 min (48 atoms, 24 k-points, 11 steps) on 16 vCPUs (AMD EPYC), summing to 10 min.", "r²SCAN single point with band energies, 3 runs (24 atoms, 288 k-points, spin-polarised): from 4.0 min (bands at 30 k-points) to 6.5 min (bands at 169 k-points) on 16 vCPUs (AMD EPYC), summing to 15 min.", "Together these used 21 vCPU-hours."]}}